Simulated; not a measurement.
{"formula": "LaCuOS", "space_group": "P4/nmm", "property": "relaxed structure and ground state", "method": {"name": "optB86b-vdW", "program": "VASP 6.6.1", "in_general": "The crystal is relaxed with density functional theory in VASP, a plane-wave PAW code, using optB86b-vdW, a nonlocal van der Waals functional, with spin. DFT starts from a learned potential's guess (PET-MAD or PET-OMat) where that lies near the starting structure, and from the starting structure too where the guess goes far. A few collinear magnetic orders are tried wherever a moment survives, and the relaxation keeps the starting symmetry unless such an order lowers it. All this is at 0 K, for perfectly ordered crystals, without zero-point energy, spin–orbit coupling or a Hubbard U. VASP gives the energies, forces and stresses, and our own optimiser moves the atoms and the cell, with the stress corrected for the finite cutoff."}, "structure": {"origin_choice": 2, "cell": {"a": 3.971, "c": 8.432}, "sites": [["La", "2c", 0.25, 0.25, 0.3498], ["Cu", "2a", 0.75, 0.25, 0], ["O", "2b", 0.75, 0.25, 0.5], ["S", "2c", 0.25, 0.25, 0.8375]], "relaxed_in": "optB86b-vdW", "starting_structure": "a measured one from the Crystallography Open Database", "before_relaxation": {"space_group": "P4/nmm", "origin_choice": 2, "cell": {"a": 3.996, "c": 8.517}, "sites": [["La", "2c", 0.25, 0.25, 0.3522], ["Cu", "2a", 0.75, 0.25, 0], ["O", "2b", 0.75, 0.25, 0.5], ["S", "2c", 0.25, 0.25, 0.839]]}}, "values": {"volume_Å3_per_atom": 16.62, "density_g_per_cm3": 6.26, "formation_energy_eV_per_atom": -2.179, "band_gap_eV": 1.68, "least_direct_gap_eV": 1.68, "magnetic_order": "none"}, "measured": ["Measured at an unlisted temperature: a = 3.996 Å and c = 8.517 Å (Ueda and Hosono, Thin Solid Films 411, 115, 2002; COD 1532334). The relaxed volume is 2.2% smaller. In the measured cell, the relaxed fractional coordinates put every atom within 0.02 Å of its measured place."], "notes_on_the_results": {"notes": ["Relaxed LaCuOS: space group P4/nmm, 8 atoms in the primitive cell, 16.62 Å³ per atom, 6.26 g/cm³", "Neighbours: La has 4 O at 2.35 Å and 4 S at 3.22 Å. Cu has 4 S at 2.41 Å and 4 Cu at 2.81 Å [CuS₄ tetrahedron]. O has 4 La at 2.35 Å. S has 4 Cu at 2.41 Å and 4 La at 3.22 Å. The shortest La–Cu distance is 3.56 Å and La–La 3.78 Å.", "Formation energy: −2.179 eV per atom, from double hcp La (space group P6_3/mmc), fcc Cu (space group Fm-3m), O₂ molecules and orthorhombic S₈ (space group Fddd).", "Magnetism: no moments survive from a start with parallel spins.", "Band gap (optB86b-vdW): 1.68 eV, direct, at Γ."]}, "run_times": {"this_calculation": ["VASP, optB86b-vdW single point, 2 runs (8 atoms): 57 s (75 k-points, spin-polarised, light settings) and 88 s (144 k-points) on 16 vCPUs (AMD EPYC).", "The learned potential PET-OMat, finite-difference Hessian to precondition DFT's relaxation (8 atoms): 10 s on 4 vCPUs (AMD EPYC).", "VASP, optB86b-vdW relaxation (8 atoms, 75 k-points, 3 steps): 74 s on 16 vCPUs (AMD EPYC).", "VASP, optB86b-vdW single point with band energies (8 atoms, 64 k-points, bands at 66 k-points): 1.7 min on 16 vCPUs (AMD EPYC).", "Together these used 87 vCPU-minutes."]}}